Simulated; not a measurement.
{"formula": "LuNi5Sn", "space_group": "Pnma", "property": "magnetic ground state among collinear orders", "method": {"name": "r²SCAN", "program": "dft", "known_error": "On metals of V to Ni other than oxides and halides in our tests, it told rightly whether a magnet has a net moment or is an antiferromagnet in 82 of 96, made strong magnets' net moments 14% too large on average, and gave moments to 13 of 22 that have no magnetic order. Its competing phases and elements may have used any of our builds. Put on one zero, their energies agreed within 0.13 meV per atom in nine of ten, but about one magnetic run in fifty ended in another state."}, "notes": ["The moments are spins alone, and a site's is that within a sphere whose radius is about 0.4 of its atom's shortest bond.", "A label such as Ni1 counts that element's sites, in the structure's order.", "The values with spin–orbit coupling rest on a further run, with no atom moved and the spins started along c. All the others leave it out.", "Moments that are too large can reverse the polarisation's sign, as they do in iron.", "In our tests r²SCAN made most magnetic metals' net moments too large, a few by over half. A weak moment can be several times too large, and even a large one may not be real."], "caution": "Some of these results are doubtful; see the notes after them.", "structure": {"cell": {"a": 7.927, "b": 4.774, "c": 10.126}, "sites": [["Lu", "4c", 0.2471, 0.25, 0.0619], ["Ni", "4c", 0.0463, 0.25, 0.5996], ["Ni", "4c", 0.3111, 0.25, 0.7415], ["Ni", "4c", 0.4157, 0.25, 0.5165], ["Ni", "8d", 0.0661, 0.5, 0.8097], ["Sn", "4c", 0.1399, 0.25, 0.3621]], "relaxed_in": "r²SCAN", "starting_structure": "a calculated one from the Materials Project"}, "values": {"magnetic_order": "ferromagnetic", "kind_of_order_is_decided_in_this_method": false, "net_moment_μB_per_formula_unit": 1.14, "magnetisation_T": 0.14, "site_moments_μB": {"Ni1": 0.15, "Ni2": 0.39, "Ni3": 0.18, "Ni4": 0.31}, "spin_polarisation_at_fermi_level_percent": -22, "with_spin_orbit": {"sizes_of_spin_moments_μB": {"Ni": {"from": 0.15, "to": 0.38}}, "net_spin_moment_μB_per_formula_unit": 1.09}, "without_it_on_the_same_k_points": {"sizes_of_spin_moments_μB": {"Ni": {"from": 0.15, "to": 0.39}}, "net_spin_moment_μB_per_formula_unit": 1.12}, "list_of_orders": [{"order": "parallel spins", "energy_meV_per_magnetic_atom": 0}, {"order": "spins opposed in all of the Ni4–Ni4 pairs at 3.99 Å (0.2 μB on only 3/5 of the Ni)", "energy_meV_per_magnetic_atom": 0.7}, {"order": "parallel spins (0.2 μB on only 3/10 of the Ni)", "energy_meV_per_magnetic_atom": 1.1}, {"order": "another order (0.2 μB on only 3/10 of the Ni)", "energy_meV_per_magnetic_atom": 1.2}]}, "ground_state": {"method": "r²SCAN", "program": "dft", "energy_above_hull_meV_per_atom": 0}, "notes_on_the_results": {"notes": ["By their coarse meshes of k-points, the list's energies can be several meV off.", "The polarisation is averaged over about 0.1 eV, and is negative since it favours the minority spin.", "The magnetic order is undecided, since the lowest states are too close to rank with confidence. One of them has no moments, and the values are for another. DFT often gives a metal weak moments that the real one lacks, so this one's may not be real.", "No state is clearly lower than this one, of those found from 89 collinear starts. The list's distances and energies, per magnetic atom, are from rougher runs with fewer k-points, on the structure relaxed from parallel spins. The list leaves out the state without moments, which lies at +1.5. The atoms that count as magnetic here are 3/5 of the Ni."]}}